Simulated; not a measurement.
{"formula": "C10H16Cu2I2NP", "space_group": "P-1", "property": "electric field gradients and quadrupole couplings", "method": {"name": "r²SCAN+rVV10", "program": "dft", "known_error": "In our tests on 74 crystals, 83 quadrupole couplings of various elements lay typically 10% from the measured ones, and within 25% four times in five, though small ones can be far off."}, "notes": ["The gradients are for atoms at rest. Vzz is the tensor's principal value of largest size. A coupling is the size of eQVzz/h, for the isotope's tabulated quadrupole moment Q (Stone, IAEA, INDC(NDS)-0833, 2021). A site's number counts its element's sites in the structure's order.", "Spin–orbit coupling is left out, which can move the gradients at and beside I. In our tests it moved some heavy elements' by next to nothing, and Bi's in Bi₂Se₃ by over half.", "Our tests had no ²H, and no ¹⁴N in a molecule. Where water or a CH₃, NH₃ or NH₄ group turns, a measured coupling is an average, and can be far smaller.", "The remaining notes are on the crystal's structure and ground state.", "r²SCAN binds monovalent Cu in halides too weakly against divalent Cu and the metal, by 0.3 to 0.5 eV for each Cu atom in our tests against measurement. So it makes the real CuCl, CuBr and CuI unstable, and halides with less Cu too stable.", "r²SCAN+rVV10 puts Cu's and Ag's filled d levels too high, so such a compound's gap is typically 0.6 to 1.1 eV too narrow, and can close."], "caution": "Some of these results are doubtful; see the notes after them.", "structure": {"cell": {"a": 9.228, "b": 9.939, "c": 9.971, "alpha": 70.08, "beta": 67.35, "gamma": 62.31}, "sites": [["N", "2i", 0.2357, 0.1523, 0.0624], ["H", "2i", 0.023, 0.2248, 0.4308], ["H", "2i", 0.061, 0.7758, 0.7013], ["H", "2i", 0.1109, 0.3778, 0.9679], ["H", "2i", 0.1604, 0.6192, 0.6092], ["H", "2i", 0.1488, 0.9519, 0.478], ["H", "2i", 0.1737, 0.4957, 0.112], ["H", "2i", 0.244, 0.5548, 0.3802], ["H", "2i", 0.3317, 0.7824, 0.4887], ["H", "2i", 0.3237, 0.5936, 0.1869], ["H", "2i", 0.3496, 0.3174, 0.2904], ["H", "2i", 0.424, 0.8597, 0.061], ["H", "2i", 0.402, 0.4399, 0.8008], ["H", "2i", 0.4547, 0.0326, 0.3118], ["H", "2i", 0.4493, 0.5952, 0.6706], ["H", "2i", 0.5223, 0.5656, 0.3891], ["H", "2i", 0.5015, 0.8244, 0.2134], ["Cu", "2i", 0.0042, 0.0872, 0.7881], ["Cu", "2i", 0.1417, 0.0876, 0.9585], ["C", "2i", 0.0944, 0.7449, 0.5953], ["C", "2i", 0.184, 0.3061, 0.0478], ["C", "2i", 0.2041, 0.8286, 0.4745], ["C", "2i", 0.2213, 0.3708, 0.1268], ["C", "2i", 0.3276, 0.6074, 0.2896], ["C", "2i", 0.3185, 0.2721, 0.2251], ["C", "2i", 0.3324, 0.0563, 0.1562], ["C", "2i", 0.3754, 0.1135, 0.2388], ["C", "2i", 0.3907, 0.8867, 0.1693], ["C", "2i", 0.5092, 0.5309, 0.303], ["P", "2i", 0.2211, 0.8158, 0.2897], ["I", "2i", 0.2037, 0.8154, 0.9057], ["I", "2i", 0.1855, 0.259, 0.6786]], "relaxed_in": "r²SCAN+rVV10", "starting_structure": "a measured one from the Crystallography Open Database"}, "values": {"sites": {"N": {"Vzz_1e21_V_per_m2": -6.0, "asymmetry": 0.04, "isotope": "14N", "quadrupole_coupling_size_MHz": 2.96, "highest_NQR_line_MHz": 2.25}, "H1": {"Vzz_1e21_V_per_m2": 2.75, "asymmetry": 0.04, "isotope": "2H", "quadrupole_coupling_size_MHz": 0.19, "highest_NQR_line_MHz": 0.144}, "H2": {"Vzz_1e21_V_per_m2": 2.79, "asymmetry": 0.03, "isotope": "2H", "quadrupole_coupling_size_MHz": 0.193, "highest_NQR_line_MHz": 0.146}, "H3": {"Vzz_1e21_V_per_m2": 2.79, "asymmetry": 0.08, "isotope": "2H", "quadrupole_coupling_size_MHz": 0.193, "highest_NQR_line_MHz": 0.148}, "H4": {"Vzz_1e21_V_per_m2": 2.78, "asymmetry": 0.03, "isotope": "2H", "quadrupole_coupling_size_MHz": 0.192, "highest_NQR_line_MHz": 0.146}, "H5": {"Vzz_1e21_V_per_m2": 2.75, "asymmetry": 0.02, "isotope": "2H", "quadrupole_coupling_size_MHz": 0.19, "highest_NQR_line_MHz": 0.143}, "H6": {"Vzz_1e21_V_per_m2": 2.83, "asymmetry": 0.07, "isotope": "2H", "quadrupole_coupling_size_MHz": 0.196, "highest_NQR_line_MHz": 0.15}, "H7": {"Vzz_1e21_V_per_m2": 2.69, "asymmetry": 0.02, "isotope": "2H", "quadrupole_coupling_size_MHz": 0.186, "highest_NQR_line_MHz": 0.141}, "H8": {"Vzz_1e21_V_per_m2": 2.74, "asymmetry": 0.02, "isotope": "2H", "quadrupole_coupling_size_MHz": 0.19, "highest_NQR_line_MHz": 0.143}, "H9": {"Vzz_1e21_V_per_m2": 2.75, "asymmetry": 0.02, "isotope": "2H", "quadrupole_coupling_size_MHz": 0.19, "highest_NQR_line_MHz": 0.144}, "H10": {"Vzz_1e21_V_per_m2": 2.88, "asymmetry": 0.04, "isotope": "2H", "quadrupole_coupling_size_MHz": 0.199, "highest_NQR_line_MHz": 0.151}, "H11": {"Vzz_1e21_V_per_m2": 2.69, "asymmetry": 0.03, "isotope": "2H", "quadrupole_coupling_size_MHz": 0.186, "highest_NQR_line_MHz": 0.141}, "H12": {"Vzz_1e21_V_per_m2": 2.81, "asymmetry": 0.03, "isotope": "2H", "quadrupole_coupling_size_MHz": 0.194, "highest_NQR_line_MHz": 0.147}, "H13": {"Vzz_1e21_V_per_m2": 2.81, "asymmetry": 0.07, "isotope": "2H", "quadrupole_coupling_size_MHz": 0.194, "highest_NQR_line_MHz": 0.149}, "H14": {"Vzz_1e21_V_per_m2": 2.8, "asymmetry": 0.03, "isotope": "2H", "quadrupole_coupling_size_MHz": 0.193, "highest_NQR_line_MHz": 0.146}, "H15": {"Vzz_1e21_V_per_m2": 2.81, "asymmetry": 0.03, "isotope": "2H", "quadrupole_coupling_size_MHz": 0.194, "highest_NQR_line_MHz": 0.147}, "H16": {"Vzz_1e21_V_per_m2": 2.66, "asymmetry": 0.04, "isotope": "2H", "quadrupole_coupling_size_MHz": 0.184, "highest_NQR_line_MHz": 0.14}, "Cu1": {"Vzz_1e21_V_per_m2": -6.79, "asymmetry": 0.94, "Vzz_axis": "towards a neighbouring P", "isotope": "63Cu", "quadrupole_coupling_size_MHz": 36.1, "highest_NQR_line_MHz": 20.5}, "Cu2": {"Vzz_1e21_V_per_m2": -5.54, "asymmetry": 0.33, "Vzz_axis": "towards a neighbouring N", "isotope": "63Cu", "quadrupole_coupling_size_MHz": 29.5, "highest_NQR_line_MHz": 15.0}, "C1": {"Vzz_1e21_V_per_m2": 1.11, "asymmetry": 0.13}, "C2": {"Vzz_1e21_V_per_m2": 2.81, "asymmetry": 0.91}, "C3": {"Vzz_1e21_V_per_m2": 0.65, "asymmetry": 0.7}, "C4": {"Vzz_1e21_V_per_m2": 2.92, "asymmetry": 0.05}, "C5": {"Vzz_1e21_V_per_m2": 0.83, "asymmetry": 0.52}, "C6": {"Vzz_1e21_V_per_m2": 3.9, "asymmetry": 0.05}, "C7": {"Vzz_1e21_V_per_m2": 2.62, "asymmetry": 0.85}, "C8": {"Vzz_1e21_V_per_m2": 2.88, "asymmetry": 0.15}, "C9": {"Vzz_1e21_V_per_m2": -0.85, "asymmetry": 0.5}, "C10": {"Vzz_1e21_V_per_m2": 0.88, "asymmetry": 0.08}, "P": {"Vzz_1e21_V_per_m2": -8.74, "asymmetry": 0.28}, "I1": {"Vzz_1e21_V_per_m2": 24.5, "asymmetry": 0.17, "isotope": "127I", "quadrupole_coupling_size_MHz": 407, "highest_NQR_line_MHz": 121}, "I2": {"Vzz_1e21_V_per_m2": 31.6, "asymmetry": 0.43, "isotope": "127I", "quadrupole_coupling_size_MHz": 526, "highest_NQR_line_MHz": 152}}}, "ground_state": {"method": "r²SCAN+rVV10", "program": "dft", "energy_above_hull_meV_per_atom": 106, "magnetic_order": "none"}, "notes_on_the_results": {"notes": ["By Löwdin's projections, Cu1's d orbitals hold 9.83 electrons, and dxy + dx²−y² − (dxz + dyz)/2 − dz² is +0.07, with z along the axis of Vzz; Cu2's d orbitals hold 9.84 electrons, and dxy + dx²−y² − (dxz + dyz)/2 − dz² is +0.07, with z along the axis of Vzz. These counts move charge from anions to cations, so they compare only between sites with like neighbours, and to about 0.03 electron. A positive imbalance makes Vzz more positive, but uneven p orbitals, which aren't counted, often outweigh it.", "Where the asymmetry is near 1, Vzz's sign and axis say little."]}, "run_times": {"this_property": ["r²SCAN+rVV10 single point with electric field gradients (64 atoms, 60 k-points): 34 s on 16 vCPUs (Intel Xeon).", "r²SCAN+rVV10 single point (64 atoms, 60 k-points): 47 s on 16 vCPUs (AMD EPYC).", "Together these used 22 vCPU-minutes."]}}